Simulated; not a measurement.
{"formula": "C10H20N6NiO8S2", "space_group": "P-1", "property": "Bader charges", "method": {"name": "r²SCAN+rVV10, with Bader's analysis of the density", "program": "our DFT code", "known_error": "In our tests on over 100 crystals, our DFT code's and VASP's mean charges of an element differed by 0.01 e in the median, and by about 0.3 e at most, in perchlorates, where our DFT code's match a calculation with all the electrons."}, "notes": ["Sites are numbered by element in the order of the structure's list, and are given only where an element's atoms differ by 0.05 e or more.", "A Bader charge is not an oxidation state: in a salt it's usually smaller, and in an alloy it also counts how the atoms share the space.", "Our own script averages the atoms' charges, and gives any maximum of the density on a bond between two like atoms of a non-metal or metalloid to those atoms."], "caution": "The crystal's structure or ground state is in some doubt; see the notes after the results.", "values": {"mean_charges_e": {"Ni": 0.72, "C": 0.88, "O": -1.27, "N": -1.02, "H": 0.34, "S": -0.07}, "charges_of_unlike_sites_e": {"C1": 1.05, "C2": 1.7, "C3": 1.68, "C4": 0.0, "C5": -0.01, "N1": -0.96, "N2": -0.76, "N3": -1.34, "H1": 0.66, "H2": 0.52, "H3": 0.55, "H4": 0.47, "H5": 0.05, "H6": 0.49, "H7": 0.04, "H8": 0.51, "H9": 0.08, "H10": 0.06}, "mean_basin_volumes_Å3": {"Ni": 15.5, "C": 6.6, "O": 15.9, "N": 13.2, "H": 3.7, "S": 25.5}}, "structure": {"cell": {"a": 6.335, "b": 8.218, "c": 8.861, "alpha": 104.66, "beta": 107.13, "gamma": 97.92}, "sites": [["Ni", "1a", 0, 0, 0], ["C", "2i", 0.1293, 0.8864, 0.2964], ["C", "2i", 0.2555, 0.3176, 0.4777], ["C", "2i", 0.294, 0.614, 0.8867], ["C", "2i", 0.3932, 0.5271, 0.0118], ["C", "2i", 0.414, 0.428, 0.4249], ["O", "2i", 0.0425, 0.3013, 0.4144], ["O", "2i", 0.0876, 0.5384, 0.7873], ["O", "2i", 0.3418, 0.2465, 0.5832], ["O", "2i", 0.403, 0.7465, 0.8788], ["N", "2i", 0.0887, 0.1098, 0.7423], ["N", "2i", 0.1839, 0.0418, 0.8722], ["N", "2i", 0.2296, 0.831, 0.4204], ["H", "2i", 0.0324, 0.6056, 0.702], ["H", "2i", 0.1364, 0.7823, 0.4829], ["H", "2i", 0.1894, 0.1524, 0.6788], ["H", "2i", 0.2216, 0.9264, 0.8229], ["H", "2i", 0.2667, 0.4161, 1.0003], ["H", "2i", 0.3352, 0.1272, 0.9522], ["H", "2i", 0.3185, 0.4828, 0.3342], ["H", "2i", 0.3886, 0.8107, 0.4326], ["H", "2i", 0.4376, 0.6197, 0.1356], ["H", "2i", 0.5026, 0.3429, 0.3632], ["S", "2i", 0.279, 0.9581, 0.1834]], "relaxed_in": "r²SCAN+rVV10", "starting_structure": "a measured one from the Crystallography Open Database"}, "ground_state": {"method": "r²SCAN+rVV10", "program": "our DFT code", "energy_above_hull_meV_per_atom": 154, "magnetic_order": "none"}, "notes_on_the_results": {"notes": ["The remaining notes are on the crystal's structure and ground state.", "Its volume ends 6% smaller than in the measured structure from which it began. The calculation leaves out thermal and zero-point expansion.", "In our tests on crystals of molecules, so narrow a gap in r²SCAN+rVV10 was typically 40 to 50% narrower than HSE06's."]}, "run_times": {"this_property": ["Our DFT code, r²SCAN+rVV10 single point with Bader charges (47 atoms, 96 k-points): 33 s on 16 vCPUs (AMD EPYC)."]}}